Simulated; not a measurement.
{"formula": "ThO2", "space_group": "Fm-3m", "property": "large polarons", "method": {"name": "r²SCAN, by Fröhlich's model and Feynman's solution of it, from the band masses, the Born charges and the vibrations at Γ", "program": "dft", "known_error": "In our tests on six simple semiconductors and halides, the electrons' coupling lay within 20% of the value that follows from measurements in five (listed by Devreese, arXiv:cond-mat/0004497) and was half of it in CuCl (whose measured phonon we took from memory), and holes, edges of d or f bands and compounds of Pb, Bi or Po weren't tested."}, "notes": ["Spin–orbit coupling is left out. Where an edge is made of the levels of Th, other than s levels, it can change that carrier's mass severalfold, and the other values change with the mass.", "Masses are in electron masses, at the polar phonons' energy from each band edge, and α is the Fröhlich coupling. The model leaves out short-range forces, which can trap a carrier whatever its α.", "Here k is in the reciprocal vectors of the cell that is given.", "The remaining notes are on the crystal's structure and ground state.", "The gap in r²SCAN is typically 20 to 30% too narrow, by our tests."], "values": {"electron_frohlich_coupling": 3.66, "electron_polaron_binding_meV": 275, "electron_polaron_mass_m_e": null, "hole_frohlich_coupling": 2.73, "hole_polaron_binding_meV": 202, "hole_polaron_mass_m_e": 2.3, "mean_longitudinal_polar_phonon_meV": 71}, "structure": {"cell": {"a": 5.602}, "sites": [["Th", "4a", 0, 0, 0], ["O", "8c", 0.25, 0.25, 0.25]], "relaxed_in": "r²SCAN", "starting_structure": "a measured one from the Crystallography Open Database"}, "ground_state": {"method": "r²SCAN", "program": "dft", "energy_above_hull_meV_per_atom": 0, "magnetic_order": "none"}, "notes_on_the_results": {"notes": ["ε∞ is 4.51 and ε₀ is 20.6, and 1/ε∞ − 1/ε₀, as a mean over directions, is 0.173. The longitudinal polar modes that screen most lie at about 71 meV.", "Electrons, at a point near k = (0.66, 0.66, 0): the conductivity mass is 2.1, and α uses ⟨√m⟩² = 2.3. Summed over the polar modes, α is 3.66, and with a mean phonon of 71 meV the length √(ħ/2mω) is 4.8 Å. The polaron is bound by 275 meV, and its mass is 6.5. With the band's anisotropy, the coupling adds to the polaron's mass, to first order, as α = 5.01 would in a round band. By direction and band, the masses run from about 0.84 to 9.3 or more, so one mass stands for them only roughly. So heavy a carrier, with so short a length, may really be a small polaron, which this model doesn't describe. The band is no ellipsoid, and by a rough estimate its warping could change the polaron's mass by over a fifth. So the polaron's mass counts as no value.", "Holes, at a point near k = (0.52, 0.52, 0): the conductivity mass is 1.3, and α uses ⟨√m⟩² = 1.3. Summed over the polar modes, α is 2.73, and with a mean phonon of 71 meV the length √(ħ/2mω) is 6.4 Å. The polaron is bound by 202 meV, and its mass is 2.3.", "Each band within 0.12 eV of an edge is calculated out to 0.4 Å⁻¹ from it, and interpolated smoothly between the calculated directions. The conductivity mass is from the carriers' mean squared speed in those bands, by Boltzmann's weights. Their kT is set to two fifths of the phonons' energy, so that a parabolic band's current would be carried at that energy.", "For the coupling and the range of masses, a band is taken as a parabola in each direction, which understates α and the polaron's mass where it flattens further out. Where it doesn't reach the phonons' energy, the parabola is fitted where it comes nearest to that, and is rough. In the coupling, a split-off band counts by its Boltzmann factor at 300 K, or is left out if it's over 0.04 eV away and flat in some direction. A polaron's mass is the conductivity mass times the factor that Feynman's whole solution gives for the ellipsoid that best fits its band."]}, "run_times": {"this_property": ["r²SCAN DFPT Γ-point phonons, permittivity and Born charges with their ground state (3 atoms, 6×6×6 k-mesh, further k-points of its own for the field's response): 11 s on 4 vCPUs (AMD EPYC).", "r²SCAN single point with band energies, 2 runs (3 atoms, 6×6×6 k-mesh): 4 s (bands at 99 k-points) and 5 s (bands at 204 k-points) on 4 vCPUs (AMD EPYC).", "r²SCAN single point with band energies, 2 runs (3 atoms, 6×6×6 k-mesh, bands at 1 k-point): 6 s each on 4 vCPUs (AMD EPYC).", "Together these used 2.1 vCPU-minutes."]}}